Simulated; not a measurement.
{"material": "amorphous SiO₂/largely crystalline HfO₂ with an oxide layer of 75% Sr and 25% Al", "family": "dipole layers between amorphous silica and largely crystalline hafnia", "design": {"dopant": "Al", "codopant": "Sr", "share": 75}, "added_cations_1e14_per_cm2": {"Al": 1.81, "Sr": 5.44}, "method": "Learned potentials made this structure. NEP89 quenched the two films, and PET-MAD relaxed them, and then, with every mass set to 25 u, melted the middle of the stack at 5000 K, held it at 3200 K for 4.5 ps, cooled it to 1400 K in 9 ps and then to 100 K, and relaxed it. r²SCAN at 500 eV (PAW, Γ point, dipole correction) then relaxed it for up to 12 steps, towards 0.12 eV/Å. Atoms tagged 0 stayed where the potentials put them, and those tagged 2 moved as one body. The undoped stacks' and crystalline oxides' values were calculated beforehand in the DFT code, with the same PAW files. A threshold shift is the vacuum step of a blank, which is the same stack with a layer of HfO₂, less this stack's.", "check_against_measurements": "This method missed its check: for six elements, differences between mean shifts were 0.32 V off, where 0.25 was allowed and predicting no change gives 0.44. That supports a large change's direction, and not its size. The other quantities are unchecked. Measured with Al alone, in other stacks: +40 mV for each 10¹⁴/cm² (Suarez-Segovia et al., IEEE Electron Device Letters), and +0.12 V for 0.56 nm of its oxide (Zheng et al., IEEE Transactions on Electron Devices, 2022). Measured with Sr alone, in other stacks: the most negative of five caps of unknown dose (Kirsch et al., Applied Physics Letters, 2008), whose shifts were 0.25 to 0.6 V in size (Sivasubramani et al., VLSI Symposium 2007).", "limits": "There is no silicon channel, gate metal or fixed charge, and the layer was put at the interface by hand. The potentials have no explicit long-range electrostatics. PET-MAD's energies favour large dipoles more than r²SCAN's do, so it probably exaggerates differences between layers. The slab's free faces can set its gap. The melt's height is fixed by an assumed volume for each oxide, which the added thickness mostly repeats.", "note": "This is one small glass. Its step scatters from glass to glass by 0.6 to 1.2 V, depending on the layer, so only the mean of many is a prediction. A state's shares are as the DFT code divides it among the atoms, and another division would give other shares.", "zero_of_the_shifts": "The blank only adds HfO₂ to HfO₂, which should shift nothing, yet its vacuum step lies 0.26 ± 0.05 V from that of the stack with no layer, for an unknown cause. So the zero of these shifts is unsure by about that much, and those from the blank were mostly more negative than the measured ones.", "threshold_shift_of_all_cells_V": {"mean": -0.864, "standard_error": 0.083, "cells": 128, "mean_from_the_stack_with_no_layer": -0.599}, "r2SCAN": {"vacuum_step_hafnia_less_silica_eV": -1.04, "slab_gap_eV": 3.583, "highest_filled_state_shares": {"O": 0.92, "Si": 0.0, "Hf": 0.03, "Sr": 0.05, "Al": 0.0}, "lowest_empty_state_shares": {"O": 0.4, "Si": 0.0, "Hf": 0.6, "Sr": 0.0, "Al": 0.0}, "threshold_shift_V": -0.586, "largest_force_left_eV_per_angstrom": 0.113, "dopants": {"Al": {"effective_coordination_number": 3.87, "oxygen_bond_angstrom": 1.78, "share_of_its_oxygens_on_Si": 0.38, "share_of_its_oxygens_on_Hf": 0.62}, "Sr": {"effective_coordination_number": 5.06, "oxygen_bond_angstrom": 2.526, "share_of_its_oxygens_on_Si": 0.4, "share_of_its_oxygens_on_Hf": 0.6}}, "Si_O_Si_bridges": 44, "oxygens_on_one_Si": 8, "O_O_bonds": 0}, "structure_from_the_learned_potentials": {"cell_angstrom": [10.5, 10.5, 29.0], "elements": "O Si O O O O O O O O O O O Si Si Si O O Si Si O O O O Si Si O Si Si O Si O Si O O O O Si O Si Si O O O Si O O O O O Si O O O O O O O Si O Si O Si O O Si Si Si Si O O O O Hf O O O Hf O O O Hf O O Hf O O Hf Hf O O Hf O O O O Hf O O O O Hf Hf O Hf O Hf Hf O Hf O O O Hf O O Hf O O Hf O O O Hf Hf O Hf O O O O Hf Hf O O Hf O O O O O Hf O O Sr O Al O O O Al Sr Sr Sr Sr O O O Sr O O", "tags": "10011000111011110011001000001110011011000111110101101001111000011100110012112122211122112221111112212122222121121222112122112111221221122111222111111111111111111", "positions_angstrom": [[10.251, 8.185, 15.351], [8.002, 7.991, 6.146], [7.133, 3.147, 7.517], [7.965, 6.557, 9.625], [1.065, 6.617, 10.63], [8.863, 3.274, 5.609], [6.727, 7.056, 5.759], [1.797, 2.548, 8.596], [0.772, 0.566, 9.964], [4.655, 4.892, 13.201], [3.25, 7.917, 10.035], [3.029, 1.208, 6.682], [9.556, 0.101, 11.915], [6.001, 10.063, 12.137], [8.67, 4.415, 12.912], [1.13, 7.973, 14.447], [7.755, 9.486, 5.484], [6.931, 1.698, 5.26], [4.717, 4.832, 11.599], [1.106, 0.57, 14.16], [6.109, 5.636, 7.892], [7.339, 0.576, 7.621], [10.347, 2.583, 10.698], [2.779, 5.827, 8.498], [5.842, 5.8, 6.305], [6.678, 1.872, 8.388], [9.803, 2.257, 8.065], [6.895, 0.259, 6.062], [4.501, 8.87, 9.596], [0.919, 6.823, 13.283], [0.079, 6.592, 11.92], [10.271, 7.116, 8.277], [10.006, 3.238, 6.746], [1.142, 1.362, 12.72], [6.319, 1.183, 12.25], [5.298, 10.439, 6.064], [5.781, 5.687, 10.67], [6.522, 2.54, 11.359], [10.113, 4.796, 7.192], [2.876, 5.554, 6.898], [8.895, 7.682, 8.936], [7.086, 2.017, 9.922], [5.078, 3.271, 11.187], [4.951, 9.788, 10.889], [8.939, 9.21, 11.352], [9.437, 3.293, 13.791], [8.03, 8.326, 7.731], [3.261, 5.328, 11.01], [1.516, 6.285, 6.313], [7.379, 9.234, 11.711], [0.199, 1.136, 11.411], [4.183, 9.732, 8.23], [2.232, 7.243, 15.314], [0.881, 2.665, 6.097], [4.234, 6.1, 6.174], [9.26, 8.978, 9.815], [5.742, 9.575, 13.626], [1.369, 9.491, 13.864], [2.582, 6.425, 10.014], [3.01, 3.944, 6.705], [10.464, 6.344, 6.853], [6.355, 4.455, 5.49], [4.367, 0.51, 7.268], [9.77, 5.206, 11.957], [7.58, 3.565, 12.008], [6.352, 6.392, 9.336], [2.219, 2.569, 7.016], [7.271, 3.165, 5.904], [0.411, 2.021, 9.235], [5.715, 7.873, 9.22], [9.401, 7.14, 5.847], [5.075, 1.674, 8.17], [6.616, 7.238, 16.088], [9.229, 10.07, 23.312], [3.662, 10.005, 19.437], [1.524, 9.747, 17.24], [5.728, 8.607, 21.918], [9.056, 5.664, 19.624], [2.228, 0.83, 21.732], [2.229, 3.355, 21.92], [7.479, 0.864, 23.688], [7.472, 8.06, 17.788], [2.192, 7.007, 18.044], [7.384, 4.556, 19.867], [7.478, 7.488, 22.208], [3.977, 6.114, 23.68], [5.642, 7.402, 18.407], [7.389, 3.077, 18.287], [2.229, 10.072, 23.313], [3.98, 8.922, 23.74], [9.227, 0.824, 21.729], [5.572, 0.5, 19.594], [7.555, 1.777, 19.936], [7.851, 2.659, 16.202], [9.711, 1.156, 17.916], [7.569, 7.147, 20.082], [0.506, 3.173, 18.224], [3.979, 0.864, 23.683], [2.229, 8.605, 21.921], [7.144, 9.857, 19.155], [5.729, 6.081, 21.727], [2.285, 5.69, 19.614], [3.978, 2.239, 22.213], [9.228, 3.35, 21.924], [5.729, 4.824, 23.309], [7.476, 3.674, 23.738], [3.977, 7.49, 22.21], [4.086, 3.336, 17.973], [7.478, 8.922, 23.735], [2.052, 8.557, 19.294], [3.994, 2.049, 20.081], [0.48, 3.671, 23.738], [9.173, 3.963, 18.229], [5.73, 10.073, 23.312], [9.23, 8.601, 21.92], [0.476, 6.112, 23.688], [9.174, 0.181, 19.593], [3.599, 7.353, 20.15], [9.232, 6.074, 21.727], [2.244, 0.988, 19.703], [2.223, 6.078, 21.729], [3.979, 3.674, 23.738], [0.452, 4.801, 19.619], [9.938, 9.882, 16.666], [0.478, 7.485, 22.214], [4.088, 4.745, 19.61], [5.797, 5.878, 19.602], [0.767, 10.071, 19.885], [0.479, 8.921, 23.74], [7.478, 6.115, 23.68], [4.283, 10.236, 16.532], [2.228, 4.822, 23.311], [7.477, 2.237, 22.214], [0.684, 7.323, 20.134], [2.444, 1.777, 17.815], [0.479, 2.236, 22.212], [5.728, 3.356, 21.918], [0.577, 2.152, 20.038], [0.325, 3.444, 16.178], [2.217, 4.302, 17.969], [5.731, 0.83, 21.731], [9.229, 4.822, 23.312], [0.476, 0.862, 23.684], [4.219, 3.454, 16.029], [7.759, 7.976, 14.198], [9.538, 7.881, 12.076], [2.728, 0.427, 16.618], [7.975, 9.573, 16.274], [5.921, 4.442, 17.869], [8.839, 6.566, 17.847], [9.466, 2.626, 15.395], [6.143, 0.712, 15.534], [0.41, 6.066, 16.647], [2.634, 3.715, 14.364], [4.207, 7.876, 16.468], [7.959, 5.522, 13.826], [2.298, 1.19, 15.041], [9.417, 9.06, 18.387], [6.213, 4.866, 15.328], [10.206, 0.86, 15.03], [5.653, 1.787, 18.054]]}, "structure_after_r2SCAN": {"cell_angstrom": [10.5, 10.5, 29.0], "elements": "O Si O O O O O O O O O O O Si Si Si O O Si Si O O O O Si Si O Si Si O Si O Si O O O O Si O Si Si O O O Si O O O O O Si O O O O O O O Si O Si O Si O O Si Si Si Si O O O O Hf O O O Hf O O O Hf O O Hf O O Hf Hf O O Hf O O O O Hf O O O O Hf Hf O Hf O Hf Hf O Hf O O O Hf O O Hf O O Hf O O O Hf Hf O Hf O O O O Hf Hf O O Hf O O O O O Hf O O Sr O Al O O O Al Sr Sr Sr Sr O O O Sr O O", "tags": "10011000111011110011001000001110011011000111110101101001111000011100110012112122211122112221111112212122222121121222112122112111221221122111222111111111111111111", "positions_angstrom": [[10.444, 7.986, 15.156], [8.002, 7.991, 6.146], [7.133, 3.147, 7.517], [7.97, 6.564, 9.63], [1.081, 6.563, 10.546], [8.863, 3.274, 5.609], [6.727, 7.056, 5.759], [1.797, 2.548, 8.596], [0.771, 0.501, 9.855], [4.754, 4.83, 13.176], [3.252, 7.91, 10.027], [3.029, 1.208, 6.682], [9.654, 0.017, 11.9], [6.031, 9.967, 12.1], [8.822, 4.239, 12.793], [1.288, 7.756, 14.224], [7.755, 9.486, 5.484], [6.931, 1.698, 5.26], [4.755, 4.791, 11.58], [1.307, 0.297, 13.94], [6.109, 5.636, 7.892], [7.339, 0.576, 7.621], [10.407, 2.508, 10.699], [2.779, 5.827, 8.498], [5.842, 5.8, 6.305], [6.678, 1.872, 8.388], [9.803, 2.257, 8.065], [6.895, 0.259, 6.062], [4.503, 8.849, 9.576], [0.914, 6.548, 13.166], [0.071, 6.449, 11.8], [10.271, 7.116, 8.277], [10.006, 3.238, 6.746], [1.351, 1.179, 12.558], [6.298, 1.1, 12.246], [5.298, 10.439, 6.064], [5.828, 5.636, 10.657], [6.508, 2.463, 11.363], [10.113, 4.796, 7.192], [2.876, 5.554, 6.898], [8.895, 7.682, 8.936], [7.093, 1.985, 9.92], [5.079, 3.217, 11.161], [4.98, 9.754, 10.853], [9.001, 9.156, 11.317], [9.668, 3.064, 13.521], [8.03, 8.326, 7.731], [3.31, 5.323, 11.002], [1.516, 6.285, 6.313], [7.438, 9.213, 11.642], [0.285, 1.038, 11.344], [4.183, 9.732, 8.23], [2.445, 7.056, 15.03], [0.881, 2.665, 6.097], [4.234, 6.1, 6.174], [9.304, 8.986, 9.773], [5.784, 9.391, 13.551], [1.496, 9.234, 13.537], [2.612, 6.408, 10.009], [3.01, 3.944, 6.705], [10.464, 6.344, 6.853], [6.355, 4.455, 5.49], [4.367, 0.51, 7.268], [9.743, 5.078, 11.703], [7.557, 3.457, 12.064], [6.364, 6.377, 9.333], [2.219, 2.569, 7.016], [7.271, 3.165, 5.904], [0.418, 1.988, 9.21], [5.707, 7.843, 9.203], [9.401, 7.14, 5.847], [5.075, 1.674, 8.17], [6.823, 6.955, 15.894], [9.47, 9.736, 23.042], [3.875, 9.676, 19.22], [1.718, 9.454, 17.008], [5.97, 8.273, 21.649], [9.336, 5.378, 19.346], [2.47, 0.496, 21.462], [2.471, 3.021, 21.65], [7.721, 0.53, 23.418], [7.694, 7.776, 17.594], [2.411, 6.689, 17.758], [7.669, 4.251, 19.603], [7.72, 7.154, 21.938], [4.219, 5.781, 23.41], [5.86, 7.088, 18.187], [7.673, 2.776, 18.06], [2.471, 9.738, 23.043], [4.222, 8.589, 23.47], [9.468, 0.49, 21.459], [5.758, 0.147, 19.333], [7.842, 1.483, 19.697], [8.096, 2.399, 15.948], [9.926, 0.903, 17.677], [7.821, 6.836, 19.809], [0.757, 2.874, 17.953], [4.221, 0.53, 23.414], [2.471, 8.271, 21.651], [7.36, 9.556, 18.938], [5.971, 5.747, 21.457], [2.542, 5.369, 19.33], [4.22, 1.906, 21.943], [9.47, 3.016, 21.654], [5.971, 4.49, 23.039], [7.717, 3.34, 23.469], [4.219, 7.157, 21.94], [4.355, 2.981, 17.774], [7.719, 8.588, 23.465], [2.263, 8.228, 19.016], [4.218, 1.723, 19.795], [0.722, 3.337, 23.469], [9.438, 3.707, 17.922], [5.971, 9.739, 23.042], [9.472, 8.268, 21.651], [0.718, 5.778, 23.419], [9.408, -0.091, 19.362], [3.814, 7.022, 19.875], [9.474, 5.74, 21.458], [2.449, 0.657, 19.446], [2.465, 5.745, 21.46], [4.221, 3.34, 23.468], [0.718, 4.467, 19.344], [10.117, 9.638, 16.451], [0.72, 7.151, 21.944], [4.335, 4.409, 19.374], [6.044, 5.539, 19.338], [0.99, 9.747, 19.644], [0.721, 8.587, 23.47], [7.72, 5.781, 23.41], [4.516, 9.949, 16.445], [2.47, 4.489, 23.042], [7.719, 1.903, 21.944], [0.91, 6.979, 19.86], [2.654, 1.465, 17.568], [0.721, 1.902, 21.943], [5.97, 3.023, 21.648], [0.806, 1.835, 19.77], [0.59, 3.149, 15.886], [2.499, 3.986, 17.664], [5.973, 0.497, 21.461], [9.471, 4.488, 23.042], [0.718, 0.528, 23.414], [4.549, 2.966, 15.811], [7.891, 7.789, 14.058], [9.576, 7.779, 11.982], [2.943, 0.099, 16.408], [8.157, 9.328, 16.072], [6.162, 4.121, 17.639], [9.096, 6.303, 17.585], [9.691, 2.37, 15.126], [6.275, 0.559, 15.386], [0.605, 5.785, 16.333], [2.843, 3.341, 14.303], [4.446, 7.61, 16.189], [8.272, 5.332, 13.824], [2.539, 0.824, 14.822], [9.631, 8.794, 18.159], [6.438, 4.59, 15.16], [10.415, 0.609, 14.8], [5.943, 1.477, 17.839]]}, "run_times": ["melt and quench of 2 cells with the learned potential PET-MAD, 64 runs (161 atoms): 2,512 to 5,317 s each on 4 vCPUs (AMD EPYC, Intel Xeon).", "r²SCAN relaxation, 128 runs (161 atoms): 124 to 1,238 s each on 16 vCPUs (AMD EPYC, Intel Xeon).", "HSE06 single point, 4 runs (161 atoms): 548 to 778 s each on 16 vCPUs (AMD EPYC, Intel Xeon)."]}